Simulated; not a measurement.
{"formula": "Sc2Cl3", "space_group": "C2/m", "property": "band gap", "method": {"name": "HSE06, without phonons or spin–orbit coupling, but for the values that name the coupling", "program": "dft", "known_error": "In our tests on 150 semiconductors to which it gave 1 to 4 eV, HSE06 missed the measured gap by 0.3 eV on average, and was up to about 1 eV too narrow in ionic ones."}, "notes": ["HSE06's band edges were sought on its k-mesh, at points where the ground state's bands lie at or near their edges, and where its own levels pointed to a narrower gap. So a place that symmetry doesn't fix is usually taken from those bands, and is only rough.", "Coordinates of k are in the reciprocal axes of the conventional cell."], "structure": {"cell": {"a": 15.351, "b": 3.521, "c": 9.253, "beta": 108.4}, "sites": [["Sc", "4i", 0.0837, 0, 0.2594], ["Sc", "4i", 0.413, 0, 0.0393], ["Cl", "4i", 0.0806, 0, 0.7507], ["Cl", "4i", 0.2036, 0, 0.1265], ["Cl", "4i", 0.359, 0, 0.5419]], "relaxed_in": "r²SCAN+rVV10", "starting_structure": "a calculated one from the Open Quantum Materials Database"}, "values": {"band_gap_eV": 1.21, "gap_type": "indirect", "valence_top_at": "Γ", "conduction_bottom_at": "near k = (0.08, 0.45, −0.5)", "least_direct_gap_eV": 1.26, "least_direct_gap_at": "Γ", "band_gap_with_spin_orbit_eV": 1.21}, "ground_state": {"method": "r²SCAN+rVV10", "program": "dft", "energy_above_hull_meV_per_atom": 0, "band_gap_eV": 0.75, "magnetic_order": "none"}, "notes_on_the_results": {"notes": ["Spin–orbit coupling doesn't change the gap in r²SCAN on this structure, and so is taken not to change HSE06's."]}, "run_times": {"this_property": ["HSE06 single point with band energies (10 atoms, 60 k-points, bands at 5 k-points): 43 s on 16 vCPUs (Intel Xeon).", "r²SCAN single point, 2 runs (10 atoms): 9 s (60 k-points) and 25 s (180 k-points) on 4 vCPUs (Intel Xeon).", "r²SCAN single point with band energies (10 atoms, 108 k-points, bands at 139 k-points): 11 s on 16 vCPUs (Intel Xeon).", "r²SCAN single point with band energies (10 atoms, 108 k-points, bands at 34 k-points): 28 s on 4 vCPUs (Intel Xeon).", "r²SCAN+SOC single point with band energies (10 atoms, 60 k-points, with a search for the band edges over many further k-points): 14 s on 16 vCPUs (Intel Xeon).", "Together these used 22 vCPU-minutes.", "Of these, the runs added for a study of the band edges with spin–orbit coupling (methods run: r²SCAN, r²SCAN+SOC) used 11 vCPU-minutes.", "A calculation may also rest on runs that weren't added for it."]}}